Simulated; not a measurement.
{"formula": "NbAsO4", "space_group": "P-1", "property": "spin–orbit splittings at the band edges", "method": {"name": "r²SCAN with spin–orbit coupling", "program": "dft", "known_error": "In our tests on 11 semiconductors with no atom heavier than tellurium, r²SCAN's split-off energies were typically 5% under the measured ones (in Carrier and Wei, arXiv:cond-mat/0403409), while its gaps are usually too narrow, and its spin splittings have had only one test against measurement (Sakano et al., arXiv:1205.3005)."}, "notes": ["The bands, and so the gap, were made self-consistent with spin–orbit coupling, with no atom moved.", "The crystal has an inversion, which with time reversal keeps every level twofold, so no band's spins are split.", "The remaining notes are on the crystal's structure and ground state.", "The gap in r²SCAN is typically 20 to 30% too narrow, by our tests."], "values": {"r²SCAN_gap_without_the_coupling_eV": 2.61, "r²SCAN_gap_with_the_coupling_eV": 2.6, "valence_top_at": "Γ", "conduction_bottom_at": "Γ", "valence_spin_splitting_meV": 0, "valence_spin_splitting_coefficient_α_eV_Å": 0, "conduction_spin_splitting_meV": 0, "conduction_spin_splitting_coefficient_α_eV_Å": 0}, "structure": {"cell": {"a": 5.44, "b": 7.594, "c": 8.227, "alpha": 102.59, "beta": 91.48, "gamma": 92.86}, "sites": [["Nb", "2i", 0.2337, 0.3371, 0.1951], ["Nb", "2i", 0.2465, 0.3322, 0.6696], ["As", "2i", 0.1289, 0.8604, 0.1378], ["As", "2i", 0.2952, 0.8779, 0.6698], ["O", "2i", 0.0219, 0.9211, 0.8133], ["O", "2i", 0.0647, 0.8068, 0.3305], ["O", "2i", 0.0707, 0.551, 0.7463], ["O", "2i", 0.1483, 0.2784, 0.9586], ["O", "2i", 0.2696, 0.3367, 0.4522], ["O", "2i", 0.3979, 0.1024, 0.6756], ["O", "2i", 0.4449, 0.5385, 0.2144], ["O", "2i", 0.4875, 0.161, 0.1796]], "relaxed_in": "r²SCAN", "starting_structure": "a guess, made by putting other elements into another crystal's structure, and relaxing or resizing it with learned potentials"}, "ground_state": {"method": "r²SCAN", "program": "dft", "energy_above_hull_meV_per_atom": 19, "magnetic_order": "none"}, "notes_on_the_results": {"notes": ["Without the coupling, neither edge is a threefold level that lies clear of the other bands, so no split-off energy is given."]}, "run_times": {"this_property": ["r²SCAN+SOC single point with band energies (24 atoms, 30 k-points, with a search for the band edges over many further k-points): 46 s on 16 vCPUs (Intel Xeon)."]}}